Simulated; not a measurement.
{"formula": "Rh2PdZn9", "space_group": "P4/mmm", "property": "electric field gradients and quadrupole couplings", "method": {"name": "r²SCAN", "program": "our DFT code", "known_error": "In our tests on 74 crystals, 83 quadrupole couplings of various elements lay typically 10% from the measured ones, and within 25% four times in five, though small ones can be far off."}, "notes": ["The gradients are for atoms at rest. Vzz is the tensor's principal value of largest size. A coupling is the size of eQVzz/h, for the isotope's tabulated quadrupole moment Q (Stone, IAEA, INDC(NDS)-0833, 2021). A site's number counts its element's sites in the structure's order.", "The gradient at Pd is what is left of large parts that cancel. In our repeats of gradients over 0.3 × 10²¹ V/m² that passed our other checks, our DFT code's and VASP's sizes differed by over a quarter at 3 of 36 sites of Pd and 12 of 55 of Pt."], "caution": "Some of these results are doubtful; see the notes after them.", "structure": {"cell": {"a": 3.77, "c": 11.479}, "sites": [["Rh", "2g", 0, 0, 0.339], ["Pd", "1a", 0, 0, 0], ["Zn", "1c", 0.5, 0.5, 0], ["Zn", "2e", 0, 0.5, 0.5], ["Zn", "2h", 0.5, 0.5, 0.3318], ["Zn", "4i", 0, 0.5, 0.1701]], "relaxed_in": "r²SCAN", "starting_structure": "a calculated one from the Alexandria database"}, "values": {"sites": {"Rh": {"Vzz_1e21_V_per_m2": null}, "Pd": {"Vzz_1e21_V_per_m2": -0.23, "asymmetry": 0.0, "isotope": "105Pd", "quadrupole_coupling_size_MHz": 3.59, "highest_NQR_line_MHz": 1.08}, "Zn1": {"Vzz_1e21_V_per_m2": 1.09, "asymmetry": 0.0, "Vzz_axis": "along c", "isotope": "67Zn", "quadrupole_coupling_size_MHz": 3.21, "highest_NQR_line_MHz": 0.964}, "Zn2": {"Vzz_1e21_V_per_m2": 5.31, "asymmetry": 0.16, "Vzz_axis": "at right angles to c", "isotope": "67Zn", "quadrupole_coupling_size_MHz": 15.7, "highest_NQR_line_MHz": 4.68}, "Zn3": {"Vzz_1e21_V_per_m2": 4.33, "asymmetry": 0.0, "Vzz_axis": "along c", "isotope": "67Zn", "quadrupole_coupling_size_MHz": 12.8, "highest_NQR_line_MHz": 3.84}, "Zn4": {"Vzz_1e21_V_per_m2": 2.62, "asymmetry": 0.39, "Vzz_axis": "at right angles to c", "isotope": "67Zn", "quadrupole_coupling_size_MHz": 7.73, "highest_NQR_line_MHz": 2.26}}}, "ground_state": {"method": "r²SCAN", "program": "our DFT code", "energy_above_hull_meV_per_atom": 24, "magnetic_order": "none"}, "notes_on_the_results": {"notes": ["In 10²¹ V/m², Vzz comes out as −0.53 (asymmetry 0.00) at Rh. That isn't given as a value, since it changes much with the k-points.", "At Zn1, a coarser mesh of k-points changes the gradient by 6%.", "At Pd, a coarser mesh of k-points may change the gradient by up to a quarter, or by 0.04 × 10²¹ V/m² where it is small."]}, "run_times": {"this_property": ["Our DFT code, r²SCAN single point with electric field gradients (12 atoms, 1,152 k-points): 15 s on 16 vCPUs (AMD EPYC).", "Our DFT code, r²SCAN single point with electric field gradients (12 atoms, 588 k-points): 26 s on 4 vCPUs (AMD EPYC).", "Together these used 5.7 vCPU-minutes."]}}